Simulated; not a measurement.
{"formula": "Mg2Sn3O8", "space_group": "C2/m", "property": "orbital make-up of the electronic states", "method": {"name": "r²SCAN, with Löwdin's projections of the states", "program": "our DFT code", "known_error": "In our tests on 61 crystals, our DFT code and VASP agreed within 0.05 eV on a centre and 1 point on a share nine times in ten, but another choice of orbitals often changes a share by 10 to 60% of itself, and typically moves a centre by 0.1 eV, or by 0.3 for an early metal's d and 0.7 for a metal's p."}, "notes": ["Our DFT code projects the states on free atoms' orbitals, made orthogonal by Löwdin's method, and our own script averages over energy, so counts and shares are approximate.", "A shell's centre is the mean energy of the middle 80% of its filled states, over all its element's atoms, and its marks are the means around their 10% and 90% points. Its count includes its share of the bonds, so a formally empty shell has one too.", "What a shell has below the lowest energy that is counted, as in the 2s bands of N, O and F, is left out, so its count can be short.", "Energies are from the valence-band top, and states are counted down to −12 eV, or −17 for Sn 5s. A shell may have gaps between its marks, so its centre is a mean and needn't be a level. Weight in a distant band can pull a mark far out, and the centre too.", "The shares of the highest filled and the lowest empty state are means over any states that are degenerate with them. Those within 0.3 eV can differ, since a flatter band nearby can outweigh that state.", "These states are calculated without spin–orbit coupling, which would split Sn 5p.", "The remaining notes are on the crystal's structure and ground state.", "The gap in r²SCAN is typically 20 to 30% too narrow, by our tests."], "caution": "Some of these results are doubtful; see the notes after them.", "values": {"filled_shells": {"Sn 5s": {"electrons_per_atom": 0.7, "centre_eV": -5.9, "lower_mark_eV": -6.7, "upper_mark_eV": -4.7}, "Sn 5p": {"electrons_per_atom": 0.9, "centre_eV": -3.34, "lower_mark_eV": -4.4, "upper_mark_eV": -1.8}, "O 2p": {"electrons_per_atom": 5.1, "centre_eV": -1.9, "lower_mark_eV": -4.8, "upper_mark_eV": -0.4}}, "shares_within_0.3_eV_of_the_valence_band_top_percent": {"O 2p": 98, "the rest": 2}, "shares_within_0.3_eV_of_the_conduction_band_bottom_percent": {"Sn 5s": 34, "O 2p": 16, "Sn 5p": 1, "the rest": 49}, "shares_of_the_highest_filled_state_percent": {"O 2p": 98, "the rest": 2}, "shares_of_the_lowest_empty_state_percent": {"Sn 5s": 35, "O 2p": 12, "the rest": 53}}, "structure": {"cell": {"a": 10.017, "b": 6.127, "c": 5.353, "beta": 100.27}, "sites": [["Mg", "4i", 0.2951, 0, 0.9226], ["Sn", "2a", 0, 0, 0], ["Sn", "4h", 0, 0.2576, 0.5], ["O", "4i", 0.1046, 0, 0.364], ["O", "4i", 0.3946, 0, 0.6333], ["O", "8j", 0.124, 0.2271, 0.8625]], "relaxed_in": "r²SCAN", "starting_structure": "a calculated one from the Materials Project"}, "ground_state": {"method": "r²SCAN", "program": "our DFT code", "energy_above_hull_meV_per_atom": 90, "magnetic_order": "none"}, "notes_on_the_results": {"notes": ["The rest of the states lies in shells that aren't named, such as most elements' outer s, or in no orbital, as between the atoms. At the conduction-band bottom it is so large that the named shells are a poor description. Most metals' empty p shells aren't projected on, so their neighbours' counts and shares take in part of that weight.", "The remaining notes are on the crystal's structure and ground state.", "Another structure of this formula, one from the Materials Project in space group P6_3mc, lies 24 meV per atom below the crystal."]}, "run_times": {"this_property": ["Our DFT code, r²SCAN single point with density of states (13 atoms, 5×5×5 k-mesh, 11×11×11 k-mesh for the density of states): 19 s on 16 vCPUs (AMD EPYC)."]}}